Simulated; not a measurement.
{"formula": "Rb3NaRu2O8", "space_group": "P-3m1", "property": "altermagnetism and spin splitting", "method": {"name": "r²SCAN", "program": "dft", "known_error": "Its classing of a given order agreed with a second analysis for all 137 antiferromagnets in our tests, so it is as sure as the calculated order and structure."}, "notes": ["These values belong to the calculated collinear order, which may well not be the real one, and another order would have others.", "The remaining notes are on the crystal's structure and ground state.", "r²SCAN can choose the wrong magnetic order, or give one to a crystal that really has none."], "caution": "The crystal's structure or ground state is in some doubt; see the notes after the results.", "structure": {"cell": {"a": 6.053, "c": 7.913}, "sites": [["Rb", "1a", 0, 0, 0], ["Rb", "2d", "1/3", "2/3", 0.3469], ["Na", "1b", 0, 0, 0.5], ["Ru", "2d", "1/3", "2/3", 0.7821], ["O", "2d", "1/3", "2/3", 1.0025], ["O", "6i", 0.1771, 0.8229, 0.6935]], "relaxed_in": "r²SCAN", "starting_structure": "a calculated one from the Materials Project"}, "values": {"is_altermagnet": false, "largest_spin_moment_within_a_sphere_μB": 0.78}, "ground_state": {"method": "r²SCAN", "program": "dft", "energy_above_hull_meV_per_atom": 1, "magnetic_order": "antiferromagnetic"}, "notes_on_the_results": {"notes": ["In the calculated order, spins are opposed in 2/3 of the Ru–Ru pairs at 4.91 Å and in 2/3 at 5.67 Å. The real crystal's pattern can be another.", "It isn't an altermagnet, since a translation takes one spin's atoms to the other's, which makes the two spins' bands the same at every k-point. None of the orders that were searched is one.", "The remaining notes are on the crystal's structure and ground state.", "Without a U, the gap in r²SCAN of a compound with moments on an open d shell can be several times too narrow.", "The ground state leaves out spin–orbit coupling, which is strong on Ru, and can change or remove the moments, and with them the order and any gap."]}}